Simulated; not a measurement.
{"series": "Ions by the loss of I from SiBr₃₋ₙIₙ, in the gas", "what_changes": "the number of Br ligands that I replaces, n", "about": "These values are gathered from the members' own records, and the series may have further members that aren't given here. A pair of members is compared in the methods that have both. The methods disagree on it if two put it in opposite orders, each by more than any stated margin, and it's otherwise too close to tell if one is within that margin. Signs are counted likewise. A percentage is null where the mean size is within the margin. Agreement between methods doesn't show that they're right.", "quantities": [{"quantity": "the threshold at 0 K of dissociative attachment, with the electron on what is lost, in eV", "methods_and_checks": ["A threshold is the least energy that an electron has to bring for the parts at rest, with no barrier or resonance calculated, and a negative one means that the step gives out energy. Single points in PySCF, in a triple-zeta basis with diffuse functions (quadruple zeta for CCSD(T)), on ωB97X-D3(BJ) structures, with a shared spin–orbit shift and, unless the value is vertical, zero-point energy. A member may never have been made. Each ion has the lowest form that any start reached. Other isomers weren't searched for, and may lie lower. Thresholds of attachment aren't checked against measurements."], "members": [{"member": "e⁻ + SiBr2I → SiBr2 + I⁻", "ωB97M-V": -1.68, "PBE0-D3(BJ)": -1.31, "r²SCAN-D4": -1.28, "B2GP-PLYP-D3(BJ)": -1.41, "CCSD(T)": -1.59}, {"member": "e⁻ + SiBrI2 → SiBrI + I⁻", "ωB97M-V": -1.61, "PBE0-D3(BJ)": -1.25, "r²SCAN-D4": -1.24, "B2GP-PLYP-D3(BJ)": -1.34, "CCSD(T)": -1.53}, {"member": "e⁻ + SiI3 → SiI2 + I⁻", "ωB97M-V": -1.54, "PBE0-D3(BJ)": -1.2, "r²SCAN-D4": -1.2, "B2GP-PLYP-D3(BJ)": -1.29, "CCSD(T)": -1.48}], "agreement": {"margin": 0.05, "all methods": {"on_each_member's_sign": {"agree": 3, "disagree": 0}, "on_each_pair's_order": {"agree": 1, "disagree": 0, "too_close_to_tell": 2}}, "PBE0-D3(BJ) against ωB97M-V": {"on_each_member's_sign": {"agree": 3, "disagree": 0}, "on_each_pair's_order": {"agree": 2, "disagree": 0, "too_close_to_tell": 1}, "mean_difference": 0.357, "mean_absolute_difference_as_percent_of_the_mean_size": 22.2, "mean_absolute_difference_in_changes_between_members_as_percent_of_their_mean_size": 21.4}, "r²SCAN-D4 against ωB97M-V": {"on_each_member's_sign": {"agree": 3, "disagree": 0}, "on_each_pair's_order": {"agree": 1, "disagree": 0, "too_close_to_tell": 2}, "mean_difference": 0.37, "mean_absolute_difference_as_percent_of_the_mean_size": 23.0, "mean_absolute_difference_in_changes_between_members_as_percent_of_their_mean_size": 42.9}, "B2GP-PLYP-D3(BJ) against ωB97M-V": {"on_each_member's_sign": {"agree": 3, "disagree": 0}, "on_each_pair's_order": {"agree": 2, "disagree": 0, "too_close_to_tell": 1}, "mean_difference": 0.263, "mean_absolute_difference_as_percent_of_the_mean_size": 16.4, "mean_absolute_difference_in_changes_between_members_as_percent_of_their_mean_size": 14.3}, "CCSD(T) against ωB97M-V": {"on_each_member's_sign": {"agree": 3, "disagree": 0}, "on_each_pair's_order": {"agree": 2, "disagree": 0, "too_close_to_tell": 1}, "mean_difference": 0.0767, "mean_absolute_difference_as_percent_of_the_mean_size": 4.8, "mean_absolute_difference_in_changes_between_members_as_percent_of_their_mean_size": 21.4}}}, {"quantity": "the threshold at 0 K of dissociative ionisation, in eV", "methods_and_checks": ["A threshold is the least energy that an electron has to bring for the parts at rest, with no barrier or resonance calculated, and a negative one means that the step gives out energy. Single points in PySCF, in a triple-zeta basis with diffuse functions (quadruple zeta for CCSD(T)), on ωB97X-D3(BJ) structures, with a shared spin–orbit shift and, unless the value is vertical, zero-point energy. A member may never have been made. Each ion has the lowest form that any start reached. Other isomers weren't searched for, and may lie lower. The check that follows covers only the members that are marked as within it. On 16 measured thresholds of dissociative ionisation (of halomethanes, three hydrides and three carbonyls), ωB97M-V is off by a mean of 0.25 eV (2.1%), which passes the limit of 3% that was set beforehand, as do its trends."], "members": [{"member": "e⁻ + SiBr2I → SiBr2⁺ + I + 2 e⁻", "ωB97M-V": 10.52, "PBE0-D3(BJ)": 10.77, "r²SCAN-D4": 10.72, "B2GP-PLYP-D3(BJ)": 10.65, "CCSD(T)": 10.61}, {"member": "e⁻ + SiBrI2 → SiBrI⁺ + I + 2 e⁻", "ωB97M-V": 10.31, "PBE0-D3(BJ)": 10.54, "r²SCAN-D4": 10.48, "B2GP-PLYP-D3(BJ)": 10.41, "CCSD(T)": 10.35}, {"member": "e⁻ + SiI3 → SiI2⁺ + I + 2 e⁻", "ωB97M-V": 10.14, "PBE0-D3(BJ)": 10.34, "r²SCAN-D4": 10.27, "B2GP-PLYP-D3(BJ)": 10.21, "CCSD(T)": 10.14}], "agreement": {"margin": 0.05, "all methods": {"on_each_member's_sign": {"agree": 3, "disagree": 0}, "on_each_pair's_order": {"agree": 3, "disagree": 0}}, "PBE0-D3(BJ) against ωB97M-V": {"on_each_member's_sign": {"agree": 3, "disagree": 0}, "on_each_pair's_order": {"agree": 3, "disagree": 0}, "mean_difference": 0.227, "mean_absolute_difference_as_percent_of_the_mean_size": 2.2, "mean_absolute_difference_in_changes_between_members_as_percent_of_their_mean_size": 13.2}, "r²SCAN-D4 against ωB97M-V": {"on_each_member's_sign": {"agree": 3, "disagree": 0}, "on_each_pair's_order": {"agree": 3, "disagree": 0}, "mean_difference": 0.167, "mean_absolute_difference_as_percent_of_the_mean_size": 1.6, "mean_absolute_difference_in_changes_between_members_as_percent_of_their_mean_size": 18.4}, "B2GP-PLYP-D3(BJ) against ωB97M-V": {"on_each_member's_sign": {"agree": 3, "disagree": 0}, "on_each_pair's_order": {"agree": 3, "disagree": 0}, "mean_difference": 0.1, "mean_absolute_difference_as_percent_of_the_mean_size": 1.0, "mean_absolute_difference_in_changes_between_members_as_percent_of_their_mean_size": 15.8}, "CCSD(T) against ωB97M-V": {"on_each_member's_sign": {"agree": 3, "disagree": 0}, "on_each_pair's_order": {"agree": 3, "disagree": 0}, "mean_difference": 0.0433, "mean_absolute_difference_as_percent_of_the_mean_size": 0.4, "mean_absolute_difference_in_changes_between_members_as_percent_of_their_mean_size": 23.7}}}, {"quantity": "the threshold at 0 K of dissociative attachment, with the electron on what remains, in eV", "methods_and_checks": ["A threshold is the least energy that an electron has to bring for the parts at rest, with no barrier or resonance calculated, and a negative one means that the step gives out energy. Single points in PySCF, in a triple-zeta basis with diffuse functions (quadruple zeta for CCSD(T)), on ωB97X-D3(BJ) structures, with a shared spin–orbit shift and, unless the value is vertical, zero-point energy. A member may never have been made. Each ion has the lowest form that any start reached. Other isomers weren't searched for, and may lie lower. Thresholds of attachment aren't checked against measurements."], "members": [{"member": "e⁻ + SiBr2I → SiBr2⁻ + I", "ωB97M-V": -0.11, "PBE0-D3(BJ)": 0.12, "r²SCAN-D4": 0.14, "B2GP-PLYP-D3(BJ)": 0.08, "CCSD(T)": -0.1}, {"member": "e⁻ + SiBrI2 → SiBrI⁻ + I", "ωB97M-V": -0.22, "PBE0-D3(BJ)": 0.01, "r²SCAN-D4": 0.01, "B2GP-PLYP-D3(BJ)": -0.02, "CCSD(T)": -0.22}, {"member": "e⁻ + SiI3 → SiI2⁻ + I", "ωB97M-V": -0.33, "PBE0-D3(BJ)": -0.09, "r²SCAN-D4": -0.1, "B2GP-PLYP-D3(BJ)": -0.11, "CCSD(T)": -0.32}], "agreement": {"margin": 0.05, "all methods": {"on_each_member's_sign": {"agree": 1, "disagree": 1, "too_close_to_tell": 1}, "on_each_pair's_order": {"agree": 3, "disagree": 0}}, "PBE0-D3(BJ) against ωB97M-V": {"on_each_member's_sign": {"agree": 1, "disagree": 1, "too_close_to_tell": 1}, "on_each_pair's_order": {"agree": 3, "disagree": 0}, "mean_difference": 0.233, "mean_absolute_difference_as_percent_of_the_mean_size": 106.1, "mean_absolute_difference_in_changes_between_members_as_percent_of_their_mean_size": 4.5}, "r²SCAN-D4 against ωB97M-V": {"on_each_member's_sign": {"agree": 1, "disagree": 1, "too_close_to_tell": 1}, "on_each_pair's_order": {"agree": 3, "disagree": 0}, "mean_difference": 0.237, "mean_absolute_difference_as_percent_of_the_mean_size": 107.6, "mean_absolute_difference_in_changes_between_members_as_percent_of_their_mean_size": 9.1}, "B2GP-PLYP-D3(BJ) against ωB97M-V": {"on_each_member's_sign": {"agree": 1, "disagree": 1, "too_close_to_tell": 1}, "on_each_pair's_order": {"agree": 3, "disagree": 0}, "mean_difference": 0.203, "mean_absolute_difference_as_percent_of_the_mean_size": 92.4, "mean_absolute_difference_in_changes_between_members_as_percent_of_their_mean_size": 13.6}, "CCSD(T) against ωB97M-V": {"on_each_member's_sign": {"agree": 3, "disagree": 0}, "on_each_pair's_order": {"agree": 3, "disagree": 0}, "mean_difference": 0.00667, "mean_absolute_difference_as_percent_of_the_mean_size": 3.0, "mean_absolute_difference_in_changes_between_members_as_percent_of_their_mean_size": 4.5}}}]}